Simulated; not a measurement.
{"material": "amorphous In₀.₇La₀.₃O₁.₅ on 4H-SiC", "family": "amorphous insulators on GaN and silicon carbide", "design": {"channel": "4H-SiC", "host": "In", "guest": "La", "share": 0.3, "nitrogen": 0}, "what": "one cell of amorphous In₀.₇La₀.₃O₁.₅", "formula": "In31La13O66", "method": "Quenched from the melt with the learned potential PET-MAD, which also gave the vibrations, and relaxed with its cell in r²SCAN (our DFT code). The gap with vibrations is from one snapshot, so its difference from the gap at rest is noisy. A gap is at Γ. It passes over one filled level for every 20 anions, and up to as many empty ones that are spread over fewer than ten atoms. The optical permittivity is from r²SCAN in VASP.", "check_against_measurements": {"summary": "Barriers for holes were compared with 18 photoemission values from three groups, mostly of simple oxides on GaN. A change of insulator within one group's values was 0.63 eV off, against 1.03 eV for predicting no change, but among the metal oxides alone it was hardly better than predicting no change. Barriers for electrons failed the same check (1.6 eV off, no better than no change), and oxynitrides, the interface's own dipole and the other properties are unchecked.", "properties": {"barrier for holes": {"bar": "missed, with an error in a change of 0.63 eV, where 0.5 was allowed and predicting no change gives 1.03", "least_change_taken_as_resolved": "0.65 eV"}}, "failed": {"barrier for electrons": "an error in a change of 1.63 eV, against a bar of 0.50 and 1.60 for predicting no change"}}, "known_limit": "Against 12 measured cases on GaN and SiC, ten of this method's conduction edges were within about 0.8 eV, as often high as low. MgO's was about 3 eV too low, and that of an oxide of Al and Ti 1.5 eV too high. So a change in the barrier for electrons between insulators was no better than predicting none.", "caveats": ["By our own rule, a cell is partly crystallised if its cations' strongest Bragg peak is over half a perfect crystal's. Glassy ones have 0.15 to 0.4 of it, and some lie between.", "The hybrid's gaps of these glasses can miss those of real films by about 2 eV either way. Silica's is 9.9 eV against a measured 8.9 (Afanas'ev and Stesmans, 2000), and MgO's barriers on GaN are 2.3 eV for holes and 0.1 for electrons, against a measured 1.2 and 2.8 (Supardan and colleagues, 2019)."], "quench_ps": 13.8, "partly_crystallised": false, "density_g_cm3": 6.435, "optical_permittivity_zz": 4.344, "gap_ev": {"r2scan": 2.003, "hse06": 2.93, "dielectric_dependent_pbe0": 3.481, "dielectric_dependent_pbe0_with_vibrations": 3.329}, "cations": {"In": {"anions_around": 5.29, "median_bond_angstrom": 2.155}, "La": {"anions_around": 6.538, "median_bond_angstrom": 2.488}}, "largest_force_left_ev_angstrom": 0.031, "structure_from_learned_potential": {"lattice_angstrom": [[11.859, 0.0, 0.0], [0.0, 11.859, 0.0], [0.0, 0.0, 11.859]], "sites_fractional": [["O", 0.2205, 0.0787, 0.0914], ["La", 0.3606, 0.0566, 0.7394], ["O", 0.4761, 0.4558, 0.3852], ["O", 0.166, 0.4378, 0.7365], ["O", 0.4704, 0.9453, 0.5886], ["La", 0.0354, 0.5163, 0.5969], ["In", 0.3549, 0.5549, 0.0284], ["La", 0.0229, 0.0669, 0.6784], ["In", 0.7976, 0.3325, 0.5996], ["O", 0.4655, 0.5186, 0.8901], ["In", 0.6999, 0.2759, 0.045], ["O", 0.5432, 0.7017, 0.5663], ["O", 0.683, 0.1063, 0.123], ["O", 0.7299, 0.8389, 0.6258], ["O", 0.165, 0.1114, 0.3264], ["O", 0.2814, 0.8596, 0.1848], ["In", 0.1439, 0.2665, 0.4201], ["O", 0.5905, 0.791, 0.8612], ["La", 0.6203, 0.5446, 0.2834], ["O", 0.2637, 0.9222, 0.8991], ["In", 0.1552, 0.9157, 0.0507], ["In", 0.6331, 0.1705, 0.2728], ["In", 0.4416, 0.3274, 0.2626], ["O", 0.9081, 0.3933, 0.7291], ["O", 0.4058, 0.1941, 0.5944], ["O", 0.9323, 0.3807, 0.4937], ["O", 0.4808, 0.941, 0.0463], ["In", 0.558, 0.8292, 0.692], ["O", 0.6262, 0.2846, 0.6945], ["O", 0.3937, 0.9605, 0.3717], ["La", 0.8674, 0.8961, 0.1532], ["In", 0.1578, 0.8238, 0.7813], ["O", 0.0639, 0.8558, 0.2122], ["O", 0.9958, 0.8609, 0.7148], ["O", 0.6762, 0.4332, 0.5196], ["La", 0.0599, 0.3501, 0.8792], ["O", 0.2891, 0.6624, 0.4035], ["In", 0.525, 0.3399, 0.5458], ["O", 0.7169, 0.1624, 0.9021], ["O", 0.7746, 0.9326, 0.9811], ["In", 0.8823, 0.3658, 0.33], ["O", 0.3817, 0.7789, 0.7483], ["O", 0.5587, 0.0137, 0.8004], ["O", 0.3583, 0.4162, 0.1258], ["In", 0.0569, 0.9735, 0.3544], ["In", 0.4774, 0.0765, 0.4717], ["In", 0.4185, 0.8358, 0.9146], ["In", 0.8267, 0.5228, 0.8113], ["O", 0.8234, 0.4985, 0.239], ["O", 0.1661, 0.5954, 0.1708], ["O", 0.8426, 0.0233, 0.773], ["In", 0.6873, 0.5985, 0.5898], ["O", 0.2748, 0.3524, 0.326], ["In", 0.1551, 0.7246, 0.3026], ["In", 0.8157, 0.5515, 0.0622], ["O", 0.7284, 0.426, 0.9457], ["O", 0.9205, 0.056, 0.2763], ["O", 0.7783, 0.2344, 0.3547], ["La", 0.6435, 0.8288, 0.4302], ["O", 0.5547, 0.7418, 0.2819], ["O", 0.9538, 0.9924, 0.5025], ["O", 0.6473, 0.5968, 0.0978], ["O", 0.0194, 0.6404, 0.4108], ["In", 0.6059, 0.6307, 0.9303], ["In", 0.6935, 0.1157, 0.7328], ["O", 0.3896, 0.438, 0.6121], ["O", 0.1422, 0.1989, 0.5802], ["O", 0.6152, 0.3402, 0.1993], ["O", 0.9163, 0.6863, 0.1344], ["O", 0.1798, 0.4188, 0.5109], ["La", 0.3148, 0.5762, 0.7506], ["O", 0.0759, 0.7919, 0.9437], ["In", 0.3191, 0.498, 0.4439], ["La", 0.8213, 0.8319, 0.8143], ["O", 0.4367, 0.7059, 0.0355], ["O", 0.2136, 0.954, 0.6635], ["La", 0.9399, 0.7934, 0.5398], ["O", 0.883, 0.2444, 0.0513], ["O", 0.5257, 0.2733, 0.96], ["O", 0.8594, 0.6268, 0.6564], ["La", 0.3057, 0.8207, 0.5344], ["In", 0.8805, 0.6579, 0.3084], ["O", 0.651, 0.0315, 0.3953], ["O", 0.0474, 0.3327, 0.2806], ["In", 0.0692, 0.6382, 0.0232], ["O", 0.157, 0.3178, 0.0532], ["In", 0.6222, 0.0215, 0.9777], ["O", 0.2171, 0.581, 0.9286], ["O", 0.0216, 0.1673, 0.8475], ["O", 0.9921, 0.0049, 0.0419], ["O", 0.7875, 0.6592, 0.9146], ["O", 0.2891, 0.2281, 0.8154], ["In", 0.8213, 0.0824, 0.4307], ["In", 0.1814, 0.4215, 0.1918], ["In", 0.2625, 0.3076, 0.655], ["In", 0.3101, 0.0398, 0.2399], ["O", 0.4283, 0.1653, 0.1939], ["In", 0.8816, 0.0986, 0.9334], ["O", 0.1337, 0.8444, 0.4407], ["La", 0.039, 0.1704, 0.1448], ["O", 0.7365, 0.6429, 0.4194], ["O", 0.5227, 0.2306, 0.4023], ["O", 0.7995, 0.1586, 0.5935], ["La", 0.3422, 0.2278, 0.0102], ["In", 0.5825, 0.3839, 0.8381], ["O", 0.8399, 0.8305, 0.3508], ["O", 0.6517, 0.5354, 0.7572], ["In", 0.4495, 0.8179, 0.1759], ["O", 0.962, 0.5118, 0.9608], ["O", 0.1741, 0.6878, 0.6632]]}, "structure_after_r2scan": {"lattice_angstrom": [[11.555, -0.001, 0.323], [-0.001, 11.997, 0.083], [0.323, 0.083, 11.962]], "sites_fractional": [["O", 0.2075, 0.081, 0.1044], ["La", 0.3579, 0.0545, 0.7414], ["O", 0.4826, 0.4477, 0.3834], ["O", 0.1715, 0.4376, 0.7477], ["O", 0.4785, 0.9353, 0.5834], ["La", 0.0466, 0.5154, 0.6097], ["In", 0.3388, 0.5649, 0.0346], ["La", 0.0286, 0.0557, 0.6676], ["In", 0.8045, 0.329, 0.6171], ["O", 0.4615, 0.5236, 0.8955], ["In", 0.7003, 0.2789, 0.0375], ["O", 0.5315, 0.6887, 0.5691], ["O", 0.6891, 0.1089, 0.121], ["O", 0.7283, 0.8221, 0.6234], ["O", 0.1481, 0.1159, 0.3347], ["O", 0.28, 0.8589, 0.1949], ["In", 0.1291, 0.2737, 0.4287], ["O", 0.5867, 0.7877, 0.8569], ["La", 0.618, 0.5553, 0.2867], ["O", 0.2662, 0.9329, 0.9036], ["In", 0.1487, 0.9249, 0.0501], ["In", 0.6478, 0.1769, 0.2716], ["In", 0.442, 0.3274, 0.2564], ["O", 0.9106, 0.3942, 0.7371], ["O", 0.4231, 0.1881, 0.5989], ["O", 0.9512, 0.3614, 0.5047], ["O", 0.4803, 0.9395, 0.0527], ["In", 0.5495, 0.8141, 0.6902], ["O", 0.6297, 0.2889, 0.6988], ["O", 0.3866, 0.9669, 0.375], ["La", 0.8585, 0.8959, 0.151], ["In", 0.1637, 0.8152, 0.7822], ["O", 0.0591, 0.8516, 0.2048], ["O", 0.9972, 0.8484, 0.7109], ["O", 0.6988, 0.4225, 0.5086], ["La", 0.049, 0.3391, 0.8861], ["O", 0.3021, 0.6606, 0.389], ["In", 0.5358, 0.3332, 0.5399], ["O", 0.7184, 0.1627, 0.8997], ["O", 0.7696, 0.9316, 0.9797], ["In", 0.8698, 0.3847, 0.3577], ["O", 0.3714, 0.779, 0.7601], ["O", 0.5489, 0.0177, 0.8106], ["O", 0.3554, 0.4194, 0.1225], ["In", 0.0512, 0.9657, 0.3471], ["In", 0.4792, 0.0744, 0.4705], ["In", 0.4168, 0.84, 0.9223], ["In", 0.8244, 0.5275, 0.8109], ["O", 0.8249, 0.5031, 0.2435], ["O", 0.1727, 0.5964, 0.158], ["O", 0.8383, 0.0202, 0.7667], ["In", 0.6884, 0.5915, 0.5853], ["O", 0.2708, 0.3575, 0.3281], ["In", 0.1669, 0.7272, 0.2921], ["In", 0.814, 0.5499, 0.0625], ["O", 0.7241, 0.4319, 0.944], ["O", 0.9104, 0.0423, 0.2741], ["O", 0.8035, 0.2308, 0.3359], ["La", 0.6475, 0.8308, 0.4337], ["O", 0.5679, 0.7551, 0.2809], ["O", 0.9488, 0.9866, 0.5005], ["O", 0.6431, 0.5967, 0.1028], ["O", 0.0277, 0.6364, 0.4019], ["In", 0.5974, 0.6336, 0.9413], ["In", 0.6869, 0.1158, 0.7354], ["O", 0.4003, 0.4318, 0.6124], ["O", 0.1543, 0.1965, 0.5833], ["O", 0.6219, 0.3407, 0.195], ["O", 0.9119, 0.6873, 0.128], ["O", 0.1876, 0.4157, 0.5216], ["La", 0.3271, 0.5754, 0.7467], ["O", 0.0692, 0.8033, 0.9419], ["In", 0.322, 0.4979, 0.4409], ["La", 0.8141, 0.8323, 0.8133], ["O", 0.4366, 0.7087, 0.0428], ["O", 0.2149, 0.946, 0.6624], ["La", 0.9429, 0.7852, 0.5381], ["O", 0.89, 0.2512, 0.0296], ["O", 0.5251, 0.2758, 0.9626], ["O", 0.8647, 0.6178, 0.6495], ["La", 0.306, 0.8193, 0.5261], ["In", 0.889, 0.6597, 0.3038], ["O", 0.6541, 0.0321, 0.3939], ["O", 0.0379, 0.3411, 0.2866], ["In", 0.066, 0.6469, 0.0173], ["O", 0.1482, 0.3207, 0.0566], ["In", 0.6183, 0.0291, 0.9827], ["O", 0.2219, 0.6124, 0.9196], ["O", 0.0243, 0.16, 0.8292], ["O", 0.9854, 0.0149, 0.0455], ["O", 0.7815, 0.6598, 0.9143], ["O", 0.2928, 0.2254, 0.8177], ["In", 0.8221, 0.0856, 0.4328], ["In", 0.1759, 0.4215, 0.1951], ["In", 0.2677, 0.3066, 0.6596], ["In", 0.3017, 0.046, 0.2465], ["O", 0.4177, 0.1705, 0.1891], ["In", 0.884, 0.094, 0.9266], ["O", 0.1359, 0.8417, 0.4326], ["La", 0.0153, 0.179, 0.1599], ["O", 0.7372, 0.642, 0.4203], ["O", 0.5242, 0.2288, 0.3955], ["O", 0.7919, 0.1591, 0.59], ["La", 0.3346, 0.231, 0.0123], ["In", 0.5773, 0.389, 0.8393], ["O", 0.8445, 0.8264, 0.351], ["O", 0.6523, 0.5306, 0.749], ["In", 0.4515, 0.8195, 0.182], ["O", 0.9638, 0.5169, 0.9567], ["O", 0.1819, 0.6811, 0.6548]]}, "run_times": ["r²SCAN and HSE06 on the channel's crystal in our DFT code (8 atoms): 8 s on 16 vCPUs (Intel Xeon).", "melt, quench and vibrations of the glass with PET-MAD, 6 runs (110 atoms): 1,729 to 2,575 s each on 4 vCPUs (AMD EPYC).", "r²SCAN relaxation of the glass in our DFT code, 6 runs (110 atoms): 214 to 796 s each on 16 vCPUs (AMD EPYC, Intel Xeon).", "levels of the glass in our DFT code, once with HSE06 and twice with dielectric-dependent PBE0, 6 runs (110 atoms): 312 to 891 s each on 16 vCPUs (AMD EPYC, Intel Xeon).", "melt and quench of the insulator on the channel with PET-MAD, 10 runs (280 atoms): 978 to 2,287 s each on 16 vCPUs (AMD EPYC).", "r²SCAN relaxation of the stack in our DFT code, 10 runs (376 atoms): 266 to 1,070 s each on 16 vCPUs (AMD EPYC, Intel Xeon)."]}